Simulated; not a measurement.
{"formula": "ZrInAl2", "space_group": "P4/mmm", "property": "Bader charges", "method": {"name": "r²SCAN, with Bader's analysis of the density", "program": "our DFT code", "known_error": "In our tests on over 100 crystals, our DFT code's and VASP's mean charges of an element differed by 0.01 e in the median, and by about 0.3 e at most, in perchlorates, where our DFT code's match a calculation with all the electrons."}, "notes": ["A Bader charge is not an oxidation state: in a salt it's usually smaller, and in an alloy it also counts how the atoms share the space.", "Our own script averages the atoms' charges, and gives any maximum of the density on a bond between two like atoms of a non-metal or metalloid to those atoms.", "Electrons between the atoms, as in an electride, count as an atom's unless the density has a maximum there."], "values": {"mean_charges_e": {"Zr": 0.95, "In": -0.81, "Al": -0.07}, "mean_basin_volumes_Å3": {"Zr": 16.8, "In": 23.5, "Al": 17.4}}, "structure": {"cell": {"a": 4.265, "c": 4.122}, "sites": [["Zr", "1a", 0, 0, 0], ["In", "1c", 0.5, 0.5, 0], ["Al", "2e", 0, 0.5, 0.5]], "relaxed_in": "r²SCAN", "starting_structure": "a calculated one from the Alexandria database"}, "ground_state": {"method": "r²SCAN", "program": "our DFT code", "energy_above_hull_meV_per_atom": 103, "magnetic_order": "none"}, "run_times": {"this_property": ["Our DFT code, r²SCAN single point with Bader charges (4 atoms, 2,662 k-points): 20 s on 4 vCPUs (Intel Xeon)."]}}